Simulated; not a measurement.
{"formula": "RbTl2UCl6", "space_group": "R3", "property": "band gap", "method": {"name": "HSE06, without phonons or spin–orbit coupling", "program": "dft", "known_error": "We have no test on such magnets, and in our tests on four magnetic dioxides of actinides HSE06 missed the measured gap by 0.3 eV on average."}, "notes": ["The least direct gap is taken within one spin.", "Spin–orbit coupling, which is left out, may narrow this gap.", "In our tests on 202 insulators with thallium, it took 0.15 eV off the gap in the median, and up to 1.0.", "Coordinates of k are in the reciprocal axes of the conventional cell.", "The remaining notes are on the crystal's structure and ground state.", "The ground state's moments on uranium are the spins alone, without the orbital moments that spin–orbit coupling brings. The real moments on uranium, and their order, may be quite different, or they may vanish.", "r²SCAN+U can choose the wrong magnetic order, or give one to a crystal that really has none."], "caution": "The crystal's structure or ground state is in some doubt; see the notes after the results.", "values": {"band_gap_eV": 2.83, "gap_type": "indirect, but nearly direct", "valence_top_at": "Γ", "conduction_bottom_at": "zone-boundary point k = (0, 0.5, 1)", "least_direct_gap_eV": 2.86, "least_direct_gap_at": "zone-boundary point k = (0, 0.5, 1)", "band_gap_with_spin_orbit_eV": null, "sizes_of_the_largest_moments_within_atomic_spheres_μB": {"U": 2.72}}, "structure": {"cell": {"a": 7.968, "c": 19.894}, "sites": [["Rb", "3a", 0, 0, 0], ["Tl", "3a", 0, 0, 0.212], ["Tl", "3a", 0, 0, 0.7219], ["U", "3a", 0, 0, 0.5104], ["Cl", "9b", 0.0047, 0.7348, 0.6006], ["Cl", "9b", 0.0614, 0.3439, 0.1068]], "relaxed_in": "r²SCAN+U (U = 1 eV on uranium)", "starting_structure": "a calculated one from the Alexandria database"}, "ground_state": {"method": "r²SCAN+U", "program": "dft", "energy_above_hull_meV_per_atom": 42, "band_gap_eV": 2.28, "band_gap_with_spin_orbit_eV": 1.61, "magnetic_order": "ferromagnetic", "kind_of_order_is_decided_in_this_method": false}, "notes_on_the_results": {"notes": ["Both edges belong to the majority spin.", "HSE06 with spin–orbit coupling isn't set up here for magnets. The change that the coupling makes in r²SCAN+U would leave a gap of 2.16 eV, but what it does to this partly filled shell there needn't hold in HSE06.", "The remaining notes are on the crystal's structure and ground state.", "The magnetic order is undecided, since the lowest states are too close to rank with confidence. The spins lie 8.0 Å or more apart and hardly couple, so they would be paramagnetic at all but the lowest temperatures."]}, "run_times": {"this_property": ["HSE06 single point with band energies, 2 runs (10 atoms, 3×3×3 k-mesh, bands at 3 k-points, spin-polarised): 4.0 to 4.5 min each on 16 vCPUs (Intel Xeon).", "PBEsol+U single point, 3 runs (10 atoms, 2×2×2 k-mesh, spin-polarised): 9 to 47 s each on 4 vCPUs (Intel Xeon), summing to 77 s.", "PBEsol+U search for the lowest filling of the orbitals (10 atoms, 2×2×2 k-mesh, spin-polarised, light settings): 72 s on 4 vCPUs (Intel Xeon).", "Together these used 2.5 vCPU-hours."]}}